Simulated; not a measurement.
{"formula": "PdPt3Te8", "space_group": "C2/m", "property": "relaxed structure and formation energy", "method": {"name": "r²SCAN+rVV10", "program": "our DFT code", "known_error": "On layered crystals in our tests, it missed measured formation enthalpies by 0.08 eV per atom and volumes by 1.9% on average. Its competing phases and elements may have used any of our builds. Put on one zero, their energies agreed within 0.13 meV per atom in nine of ten, but about one magnetic run in fifty ended in another state."}, "notes": ["A learned potential took the relaxation's first steps, and DFT finished it. No distortion of lower symmetry was looked for, except any that an order of spins or orbitals brings, so the crystal may be unstable against one.", "The values with spin–orbit coupling rest on a further run, with no atom moved. All the others leave it out. In our tests on six compounds, our DFT code and VASP differed by 0.01 eV per atom on average in the coupling's effect on the formation energy.", "The hull is built from a list of measured and predicted phases of these elements, in the same method. Most of those were relaxed by a learned potential and then loosely by DFT, which in a few left the potential's cell as it was.", "In our tests the cohesive energies of 22 transition metals missed by 0.4 eV per atom on average, and a compound carries its elements' errors in proportion.", "The states at the Fermi level are averaged over about 0.1 eV.", "A label such as Pt1 counts that element's sites, in the structure's order.", "The formation energy is relative to fcc Pd (ferromagnetic in r²SCAN+rVV10, unlike the real metal; the moments lower that metal by about 10 meV per Pd atom), fcc Pt and trigonal Te.", "Our list of phases has no other structure of this formula, so none was compared."], "values": {"formation_energy_eV_per_atom": -0.406, "energy_above_hull_meV_per_atom": 1, "cohesive_energy_eV_per_atom": 3.98, "band_gap_eV": 0.0, "states_at_fermi_level_per_eV_per_atom": 0.43, "unenhanced_sommerfeld_coefficient_mJ_per_K2_per_mol_of_atoms": 1.01, "density_g_per_cm3": 9.56, "volume_Å3_per_atom": 24.78, "magnetic_order": "none", "formation_energy_with_spin_orbit_eV_per_atom": -0.385, "band_gap_with_spin_orbit_eV": 0.0, "states_at_fermi_level_with_spin_orbit_per_eV_per_atom": 0.44, "dimensions_of_bonding": 2, "is_polar": false, "nearest_neighbours_Å": {"Pt–Te": 2.69, "Pd–Te": 2.7}, "neighbours": {"Pd": "6 Te (4 at 2.70 and 2 at 2.76 Å) [PdTe₆ octahedron, angles 83 to 97°]", "Pt1": "6 Te at 2.70 Å [PtTe₆ octahedron, angles 83 to 97°]", "Pt2": "6 Te (2 at 2.69, 2 at 2.70 and 2 at 2.71 Å) [PtTe₆ octahedron, angles 83 to 97°]", "Te1": "2 Pt at 2.71 Å and 1 Pd at 2.76 Å", "Te2": "3 Pt at 2.70 Å", "Te3": "2 Pt at 2.69 and 2.70 Å and 1 Pd at 2.70 Å"}, "lowest_mixture_of_other_formulas": [{"formula": "PdPt2Te6", "space_group": "P-31m", "share_of_atoms": 0.75, "formation_energy_eV_per_atom": -0.401, "structure_is_from": "Alexandria"}, {"formula": "PtTe2", "space_group": "P-3m1", "share_of_atoms": 0.25, "formation_energy_eV_per_atom": -0.427, "structure_is_from": "the Materials Project"}], "energy_above_that_mixture_meV_per_atom": 1}, "structure": {"cell": {"a": 10.484, "b": 8.088, "c": 8.743, "beta": 126.67}, "sites": [["Pd", "2a", 0, 0, 0], ["Pt", "2b", 0, 0.5, 0], ["Pt", "4f", 0.25, 0.25, 0.5], ["Te", "4i", 0.0355, 0, 0.3398], ["Te", "4i", 0.4615, 0, 0.6654], ["Te", "8j", 0.2122, 0.2501, 0.1669]], "relaxed_in": "r²SCAN+rVV10", "before_relaxation": {"source": "a calculated one from the Alexandria database", "space_group": "C2/m", "cell": {"a": 10.515, "b": 8.19, "c": 8.819, "beta": 126.45}, "sites": [["Pd", "2a", 0, 0, 0], ["Pt", "2b", 0, 0.5, 0], ["Pt", "4f", 0.25, 0.25, 0.5], ["Te", "4i", 0.036, 0, 0.3385], ["Te", "4i", 0.4614, 0, 0.6656], ["Te", "8j", 0.2122, 0.2505, 0.167]]}}, "notes_on_the_results": {"notes": ["Through its 6 Te, Pd shares edges with 6 Pt. Through its 6 Te, each Pt shares edges with 2 Pd and 4 Pt.", "The strongest bonds, judged by their lengths, form layers, and the shortest contact between those is Te–Te at 3.30 Å.", "The relaxed crystal is itself among the listed phases, one from Alexandria.", "No lower state came from starting with parallel spins."]}, "run_times": {"relaxation_and_ground_state": ["The learned potential PET-MAD, first guess at the structure, which DFT may not use (12 atoms): 9 s on 4 vCPUs (AMD EPYC).", "Our DFT code, r²SCAN+rVV10 single point (12 atoms, 36 k-points, spin-polarised): 20 s on 4 vCPUs (AMD EPYC).", "Our DFT code, r²SCAN+rVV10 single point, 3 runs (12 atoms, 128 k-points, light settings): from 9 s to 15 s (spin-polarised) on 16 vCPUs (AMD EPYC), summing to 37 s.", "Our DFT code, r²SCAN+rVV10 relaxation, 2 runs (12 atoms): 26 s (144 k-points, 8 steps) and 38 s (288 k-points, 6 steps) on 16 vCPUs.", "Our DFT code, r²SCAN+rVV10 single point with band energies (12 atoms, 150 k-points, bands at 221 k-points): 24 s on 16 vCPUs (AMD EPYC).", "Our DFT code, r²SCAN+rVV10 single point with density of states (12 atoms, 64 k-points, 512-point k-mesh for the density of states): 21 s on 16 vCPUs (AMD EPYC).", "Our DFT code, r²SCAN+rVV10+SOC single point with density of states (12 atoms, 64 k-points, 512-point k-mesh for the density of states): 50 s on 16 vCPUs (AMD EPYC).", "Together these used 54 vCPU-minutes."]}}